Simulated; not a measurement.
{"formula": "Ba2Cu3O6", "space_group": "Fmmm", "property": "Bader charges", "method": {"name": "r²SCAN, with Bader's analysis of the density", "program": "our DFT code", "known_error": "In our tests on over 100 crystals, our DFT code's and VASP's mean charges of an element differed by 0.01 e in the median, and by about 0.3 e at most, in perchlorates, where our DFT code's match a calculation with all the electrons."}, "notes": ["Sites are numbered by element in the order of the structure's list, and are given only where an element's atoms differ by 0.05 e or more.", "A Bader charge is not an oxidation state: in a salt it's usually smaller, and in an alloy it also counts how the atoms share the space.", "Our own script averages the atoms' charges, and gives any maximum of the density on a bond between two like atoms of a non-metal or metalloid to those atoms.", "Electrons between the atoms, as in an electride, count as an atom's unless the density has a maximum there.", "The remaining notes are on the crystal's structure and ground state.", "Without a U, r²SCAN can turn an insulating oxide or halide with moments into a metal.", "r²SCAN can give a metal moments that are too large, or that the real one lacks, and can choose the wrong order."], "values": {"mean_charges_e": {"Ba": 1.62, "Cu": 1.11, "O": -1.09}, "charges_of_unlike_sites_e": {"Cu1": 1.16, "Cu2": 1.08, "O1": -1.13, "O2": -1.07}, "mean_basin_volumes_Å3": {"Ba": 23.6, "Cu": 11.2, "O": 14.5}}, "structure": {"cell": {"a": 8.234, "b": 11.226, "c": 14.542}, "sites": [["Ba", "8f", 0.25, 0.25, 0.25], ["Ba", "8h", 0, 0.2332, 0], ["Cu", "8g", 0.3056, 0, 0], ["Cu", "16n", 0.1519, 0, 0.1484], ["O", "16m", 0, 0.1157, 0.1844], ["O", "32p", 0.2149, 0.1124, 0.4099]], "relaxed_in": "r²SCAN", "starting_structure": "a calculated one from the Materials Project"}, "ground_state": {"method": "r²SCAN", "program": "our DFT code", "energy_above_hull_meV_per_atom": 67, "magnetic_order": "ferromagnetic"}, "notes_on_the_results": {"notes": ["The remaining notes are on the crystal's structure and ground state.", "The crystal lies 67 meV per atom above another structure of this formula, one from the Materials Project in space group P2/m.", "The ground state's Fermi level lies about 0.2 eV above a gap of about 0.9 eV, with 2 electrons between them for every 22 atoms."]}, "run_times": {"this_property": ["Our DFT code, r²SCAN single point with Bader charges (22 atoms, 288 k-points, spin-polarised): 69 s on 16 vCPUs (AMD EPYC)."]}}